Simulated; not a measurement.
{"formula": "YFeGe2", "space_group": "P2_1/m", "property": "Bader charges", "method": {"name": "r²SCAN, with Bader's analysis of the density", "program": "our DFT code", "known_error": "In our tests on over 100 crystals, our DFT code's and VASP's mean charges of an element differed by 0.01 e in the median, and by about 0.3 e at most, in perchlorates, where our DFT code's match a calculation with all the electrons."}, "notes": ["Sites are numbered by element in the order of the structure's list, and are given only where an element's atoms differ by 0.05 e or more.", "A Bader charge is not an oxidation state: in a salt it's usually smaller, and in an alloy it also counts how the atoms share the space.", "Our own script averages the atoms' charges, and gives any maximum of the density on a bond between two like atoms of a non-metal or metalloid to those atoms.", "Electrons between the atoms, as in an electride, count as an atom's unless the density has a maximum there.", "The remaining notes are on the crystal's structure and ground state.", "r²SCAN puts the magnetic metals Cr, Fe and Co too low in energy beside many of their compounds, so one that has been made can seem unstable, most of all where that element is among its competing phases.", "r²SCAN can give a metal moments that are too large, or that the real one lacks, and can choose the wrong order."], "caution": "The crystal's structure or ground state is in some doubt; see the notes after the results.", "structure": {"cell": {"a": 4.321, "b": 4.196, "c": 8.292, "beta": 103.56}, "sites": [["Y", "2e", 0.1366, 0.25, 0.2147], ["Fe", "2e", 0.369, 0.25, 0.6227], ["Ge", "2e", 0.423, 0.25, 0.9056], ["Ge", "2e", 0.7991, 0.25, 0.4996]], "relaxed_in": "r²SCAN", "starting_structure": "a calculated one from the Materials Project"}, "values": {"mean_charges_e": {"Y": 1.69, "Fe": -0.21, "Ge": -0.74}, "charges_of_unlike_sites_e": {"Ge1": -0.94, "Ge2": -0.54}, "mean_basin_volumes_Å3": {"Y": 16.1, "Fe": 13.9, "Ge": 21.5}}, "ground_state": {"method": "r²SCAN", "program": "our DFT code", "energy_above_hull_meV_per_atom": 81, "magnetic_order": "antiferromagnetic"}, "notes_on_the_results": {"notes": ["The remaining notes are on the crystal's structure and ground state.", "The crystal's relaxation began in space group Cmcm with 8 atoms in the primitive cell, and didn't keep that symmetry.", "Against the structure on which the magnetic orders were first compared, the lowest one's relaxation strains the crystal by up to 2.9% and shifts atoms by up to 0.25 Å."]}, "run_times": {"this_property": ["Our DFT code, r²SCAN single point with Bader charges (16 atoms, 300 k-points, spin-polarised): 72 s on 16 vCPUs (Intel Xeon)."]}}